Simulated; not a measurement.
{"material": "amorphous SiO₂/largely crystalline HfO₂ with an oxide layer of 75% Mg and 25% Pr", "family": "dipole layers between amorphous silica and largely crystalline hafnia", "design": {"dopant": "Mg", "codopant": "Pr", "share": 25}, "added_cations_1e14_per_cm2": {"Mg": 5.44, "Pr": 1.81}, "method": "Learned potentials made this structure. NEP89 quenched the two films, and PET-MAD relaxed them, and then, with every mass set to 25 u, melted the middle of the stack at 5000 K, held it at 3200 K for 4.5 ps, cooled it to 1400 K in 9 ps and then to 100 K, and relaxed it. r²SCAN in our DFT code at 500 eV (PAW, Γ point, dipole correction) then relaxed it for up to 12 steps, towards 0.12 eV/Å. Atoms tagged 0 stayed where the potentials put them, and those tagged 2 moved as one body. The undoped stacks' and crystalline oxides' values were calculated beforehand in our DFT code, with the same PAW files. A threshold shift is the vacuum step of a blank, which is the same stack with a layer of HfO₂, less this stack's. The learned potential is poor for open 4f shells, so it melted La in place of Pr, and only the DFT relaxation tells the two apart. There Pr is trivalent, with its 4f electrons held in the core, so their levels are left out of the gap.", "check_against_measurements": "This method missed its check: for six elements, differences between mean shifts were 0.32 V off, where 0.25 was allowed and predicting no change gives 0.44. That supports a large change's direction, and not its size. The other quantities are unchecked. No measured shift was compared for Pr.", "limits": "There is no silicon channel, gate metal or fixed charge, and the layer was put at the interface by hand. The potentials have no explicit long-range electrostatics. PET-MAD's energies favour large dipoles more than r²SCAN's do, so it probably exaggerates differences between layers. The slab's free faces can set its gap. The melt's height is fixed by an assumed volume for each oxide, which the added thickness mostly repeats.", "note": "This is one small glass. Its step scatters from glass to glass by 0.6 to 1.2 V, depending on the layer, so only the mean of many is a prediction. A state's shares are as our DFT code divides it among the atoms, and another division would give other shares.", "caution": "Some of these results are doubtful; see the notes after them.", "zero_of_the_shifts": "The blank only adds HfO₂ to HfO₂, which should shift nothing, yet its vacuum step lies 0.26 ± 0.05 V from that of the stack with no layer, for an unknown cause. So the zero of these shifts is unsure by about that much, and those from the blank were mostly more negative than the measured ones.", "threshold_shift_of_all_cells_V": {"mean": -0.412, "standard_error": 0.072, "cells": 128, "mean_from_the_stack_with_no_layer": -0.147}, "r2SCAN": {"vacuum_step_hafnia_less_silica_eV": -1.327, "slab_gap_eV": 3.941, "highest_filled_state_shares": {"O": 0.95, "Si": 0.02, "Hf": 0.01, "Mg": 0.01, "Pr": 0.01}, "lowest_empty_state_shares": {"O": 0.4, "Si": 0.0, "Hf": 0.6, "Mg": 0.0, "Pr": 0.0}, "threshold_shift_V": 0.301, "largest_force_left_eV_per_angstrom": 0.469, "dopants": {"Mg": {"effective_coordination_number": 4.87, "oxygen_bond_angstrom": 2.088, "share_of_its_oxygens_on_Si": 0.46, "share_of_its_oxygens_on_Hf": 0.58}, "Pr": {"effective_coordination_number": 5.54, "oxygen_bond_angstrom": 2.424, "share_of_its_oxygens_on_Si": 0.62, "share_of_its_oxygens_on_Hf": 0.38}}, "Si_O_Si_bridges": 42, "oxygens_on_one_Si": 12, "O_O_bonds": 0}, "structure_from_the_learned_potentials": {"cell_angstrom": [10.5, 10.5, 28.0], "elements": "O Si O Si O O O O O O Si O Si O O O O Si O Si O O O Si O O Si O O O O Si Si Si O O Si O Si O O O O O O O Si Si Si O Si O Si Si O Si O O O O Si O Si Si O O O O O O Si O O Hf O O O O O O O Hf O O Hf O O Hf Hf Hf Hf O O O O O Hf O O O O O Hf O Hf Hf Hf O Hf O Hf Hf O O O Hf O Hf Hf O O O O Hf O O O O O O Hf O O Hf O O Hf O O Hf Hf O O O O O O O O Mg Mg Mg O Mg Pr Mg Mg O O Pr O", "tags": "10001100010110110101101110011001111100011100111000100111100001000000010011211212221112221112221121211221212112211211211221221222211222112112221111111111111111111", "positions_angstrom": [[1.146, 3.965, 9.437], [8.499, 0.38, 6.441], [6.005, 5.307, 8.033], [9.253, 5.872, 6.976], [8.554, 2.299, 11.071], [6.69, 3.651, 10.121], [2.183, 1.842, 8.221], [8.112, 10.235, 7.884], [0.698, 2.908, 6.301], [6.482, 9.02, 9.51], [9.8, 2.844, 7.148], [2.601, 5.38, 11.215], [1.015, 2.336, 9.278], [5.594, 0.103, 7.414], [0.568, 4.051, 11.984], [10.342, 1.958, 13.294], [1.512, 9.627, 7.89], [7.268, 8.692, 10.895], [10.091, 1.973, 8.484], [9.262, 6.471, 9.846], [4.305, 4.232, 9.644], [7.318, 10.379, 5.429], [6.64, 1.053, 9.698], [4.132, 4.84, 11.135], [8.073, 10.095, 11.358], [7.854, 5.862, 6.143], [1.434, 7.113, 6.126], [2.449, 2.317, 13.047], [2.879, 8.604, 9.827], [1.994, 0.681, 5.861], [9.397, 4.352, 7.514], [2.824, 9.394, 11.265], [1.006, 2.474, 12.301], [1.115, 4.959, 10.728], [1.36, 9.497, 11.893], [6.222, 8.315, 12.086], [5.011, 2.874, 6.226], [5.503, 6.865, 5.925], [4.252, 7.87, 5.933], [8.407, 7.568, 10.677], [3.495, 8.242, 12.337], [1.093, 1.758, 10.794], [9.069, 6.907, 8.239], [4.816, 9.271, 5.217], [0.32, 6.342, 10.363], [7.671, 4.341, 12.54], [7.988, 3.866, 11.072], [2.5, 8.381, 8.282], [2.096, 2.129, 6.617], [8.59, 2.023, 6.418], [4.912, 7.407, 12.495], [5.71, 4.23, 5.645], [5.738, 3.947, 8.909], [10.228, 6.834, 14.71], [9.677, 7.799, 15.978], [7.423, 1.126, 11.122], [5.025, 6.17, 11.434], [1.685, 7.072, 7.746], [0.053, 6.23, 6.008], [9.991, 10.393, 6.135], [1.025, 9.971, 6.36], [4.6, 3.729, 12.217], [6.66, 10.376, 8.596], [6.28, 5.552, 6.432], [3.852, 8.416, 7.4], [5.303, 1.534, 5.344], [3.381, 3.003, 6.192], [5.571, 2.79, 7.77], [1.128, 8.597, 5.532], [1.418, 6.914, 15.014], [5.718, 0.02, 5.791], [2.946, 6.941, 5.441], [1.216, 10.375, 19.217], [4.426, 1.725, 12.566], [6.428, 9.113, 20.963], [6.545, 5.388, 16.918], [1.056, 7.565, 18.196], [6.426, 3.866, 20.964], [8.492, 2.214, 18.297], [8.178, 3.54, 22.775], [8.178, 8.792, 22.776], [4.676, 4.981, 21.258], [2.813, 5.336, 17.15], [10.16, 7.741, 13.365], [6.599, 1.234, 18.634], [9.927, 9.114, 20.959], [1.184, 1.098, 22.723], [8.176, 10.229, 21.249], [1.346, 3.919, 17.368], [9.965, 0.839, 18.669], [9.935, 6.36, 18.644], [9.93, 1.14, 20.768], [4.678, 1.098, 22.722], [2.924, 3.867, 20.965], [8.055, 5.189, 19.129], [1.241, 9.612, 14.722], [4.678, 10.228, 21.25], [4.677, 0.223, 19.016], [1.175, 3.538, 22.783], [6.434, 1.367, 12.36], [6.309, 0.183, 16.943], [6.427, 6.39, 20.773], [2.926, 7.644, 22.354], [6.107, 2.963, 17.874], [2.926, 2.391, 22.35], [7.926, 3.912, 17.324], [9.927, 2.394, 22.351], [3.181, 2.705, 17.416], [1.342, 8.858, 16.503], [1.172, 8.791, 22.777], [1.177, 4.979, 21.257], [8.228, 9.117, 16.776], [8.08, 10.158, 15.049], [2.929, 1.144, 20.762], [8.131, 10.32, 19.049], [2.952, 6.637, 18.634], [4.673, 3.538, 22.778], [6.471, 6.637, 18.537], [4.709, 9.227, 17.429], [9.93, 3.863, 20.964], [8.17, 1.101, 22.72], [1.249, 5.214, 19.183], [1.183, 6.351, 22.726], [1.176, 10.23, 21.249], [8.384, 7.623, 18.394], [2.932, 6.394, 20.77], [2.925, 9.119, 20.968], [9.926, 6.39, 20.773], [8.179, 6.35, 22.728], [9.49, 5.438, 14.651], [2.732, 1.143, 18.594], [6.425, 1.141, 20.764], [4.678, 8.788, 22.776], [6.428, 7.642, 22.355], [2.837, 10.278, 17.121], [4.785, 1.631, 14.487], [9.927, 7.646, 22.352], [4.692, 5.344, 19.046], [4.686, 7.906, 18.914], [6.425, 2.393, 22.348], [8.179, 4.98, 21.255], [4.677, 6.348, 22.732], [10.101, 10.061, 17.133], [0.901, 2.262, 18.45], [6.373, 8.118, 16.964], [4.299, 4.382, 15.285], [1.15, 3.387, 15.51], [3.762, 0.199, 11.404], [8.792, 4.958, 10.182], [3.073, 2.801, 15.049], [1.644, 8.186, 13.367], [4.61, 4.163, 17.334], [4.864, 6.835, 13.998], [9.848, 3.541, 14.528], [9.827, 10.104, 13.413], [6.712, 1.202, 15.153], [3.353, 6.205, 15.396], [3.315, 7.857, 16.709], [7.862, 3.059, 15.467], [6.303, 4.818, 14.288], [9.893, 4.771, 17.353]]}, "structure_after_r2SCAN": {"cell_angstrom": [10.5, 10.5, 28.0], "elements": "O Si O Si O O O O O O Si O Si O O O O Si O Si O O O Si O O Si O O O O Si Si Si O O Si O Si O O O O O O O Si Si Si O Si O Si Si O Si O O O O Si O Si Si O O O O O O Si O O Hf O O O O O O O Hf O O Hf O O Hf Hf Hf Hf O O O O O Hf O O O O O Hf O Hf Hf Hf O Hf O Hf Hf O O O Hf O Hf Hf O O O O Hf O O O O O O Hf O O Hf O O Hf O O Hf Hf O O O O O O O O Mg Mg Mg O Mg Pr Mg Mg O O Pr O", "tags": "10001100010110110101101110011001111100011100111000100111100001000000010011211212221112221112221121211221212112211211211221221222211222112112221111111111111111111", "positions_angstrom": [[1.15, 3.963, 9.426], [8.499, 0.38, 6.441], [6.005, 5.307, 8.033], [9.253, 5.872, 6.976], [8.569, 2.195, 10.91], [6.68, 3.66, 10.133], [2.183, 1.842, 8.221], [8.112, 10.235, 7.884], [0.698, 2.908, 6.301], [6.5, 8.976, 9.444], [9.8, 2.844, 7.148], [2.589, 5.322, 11.243], [1.015, 2.334, 9.254], [5.594, 0.103, 7.414], [0.509, 4.012, 11.956], [10.293, 1.87, 13.152], [1.512, 9.627, 7.89], [7.248, 8.646, 10.843], [10.091, 1.973, 8.484], [9.252, 6.432, 9.834], [4.293, 4.239, 9.609], [7.318, 10.379, 5.429], [6.55, 1.003, 9.744], [4.128, 4.815, 11.11], [8.079, 10.029, 11.307], [7.854, 5.862, 6.143], [1.434, 7.113, 6.126], [2.458, 2.289, 12.894], [2.884, 8.544, 9.816], [1.994, 0.681, 5.861], [9.397, 4.352, 7.514], [2.775, 9.343, 11.237], [0.989, 2.428, 12.24], [1.1, 4.935, 10.726], [1.29, 9.41, 11.8], [6.156, 8.345, 12.01], [5.011, 2.874, 6.226], [5.503, 6.865, 5.925], [4.252, 7.87, 5.933], [8.341, 7.47, 10.681], [3.425, 8.182, 12.286], [1.086, 1.725, 10.741], [9.069, 6.907, 8.239], [4.816, 9.271, 5.217], [0.302, 6.328, 10.394], [7.922, 4.142, 12.508], [8.056, 3.772, 10.982], [2.5, 8.381, 8.282], [2.096, 2.129, 6.617], [8.59, 2.023, 6.418], [4.871, 7.424, 12.425], [5.71, 4.23, 5.645], [5.738, 3.947, 8.909], [10.092, 6.722, 14.6], [9.708, 7.628, 15.985], [7.432, 1.057, 11.109], [5.023, 6.148, 11.404], [1.685, 7.072, 7.746], [0.053, 6.23, 6.008], [9.991, 10.393, 6.135], [1.025, 9.971, 6.36], [4.67, 3.694, 12.141], [6.66, 10.376, 8.596], [6.28, 5.552, 6.432], [3.852, 8.416, 7.4], [5.303, 1.534, 5.344], [3.381, 3.003, 6.192], [5.571, 2.79, 7.77], [1.128, 8.597, 5.532], [1.25, 6.518, 14.602], [5.718, 0.02, 5.791], [2.946, 6.941, 5.441], [1.202, 10.376, 18.727], [4.412, 1.681, 12.446], [6.393, 9.131, 20.542], [6.504, 5.396, 16.513], [1.055, 7.661, 17.987], [6.391, 3.884, 20.544], [8.441, 2.265, 17.931], [8.144, 3.558, 22.354], [8.143, 8.809, 22.355], [4.641, 4.998, 20.837], [2.781, 5.351, 16.792], [9.964, 7.689, 13.304], [6.547, 1.284, 18.237], [9.892, 9.132, 20.539], [1.15, 1.116, 22.302], [8.142, 10.247, 20.829], [1.284, 3.963, 16.975], [9.927, 0.951, 18.27], [9.881, 6.44, 18.153], [9.895, 1.157, 20.348], [4.644, 1.116, 22.301], [2.889, 3.885, 20.544], [8.002, 5.206, 18.711], [1.217, 9.399, 14.593], [4.643, 10.246, 20.83], [4.65, 0.24, 18.628], [1.14, 3.556, 22.362], [6.498, 1.321, 12.396], [6.317, 0.167, 16.593], [6.392, 6.408, 20.352], [2.892, 7.662, 21.934], [6.064, 3.003, 17.534], [2.892, 2.409, 21.929], [7.904, 3.949, 16.918], [9.892, 2.411, 21.93], [3.16, 2.751, 17.042], [1.306, 9.092, 16.478], [1.138, 8.809, 22.356], [1.142, 4.996, 20.836], [8.094, 9.198, 16.587], [8.028, 10.046, 14.776], [2.895, 1.162, 20.342], [8.104, 10.338, 18.609], [2.901, 6.662, 18.252], [4.638, 3.556, 22.358], [6.417, 6.635, 18.166], [4.668, 9.223, 17.056], [9.895, 3.881, 20.543], [8.135, 1.119, 22.299], [1.193, 5.262, 18.772], [1.148, 6.368, 22.306], [1.141, 10.248, 20.829], [8.269, 7.667, 18.14], [2.897, 6.412, 20.35], [2.891, 9.136, 20.547], [9.892, 6.408, 20.352], [8.144, 6.368, 22.307], [9.114, 5.446, 14.56], [2.732, 1.22, 18.215], [6.39, 1.158, 20.343], [4.643, 8.806, 22.355], [6.393, 7.66, 21.934], [2.885, 10.421, 16.707], [4.657, 1.466, 14.323], [9.892, 7.664, 21.931], [4.665, 5.353, 18.664], [4.642, 7.938, 18.557], [6.39, 2.411, 21.927], [8.144, 4.998, 20.834], [4.642, 6.365, 22.311], [10.0, 10.183, 16.734], [0.897, 2.312, 18.099], [6.311, 8.111, 16.606], [4.282, 4.342, 14.957], [1.088, 3.394, 15.16], [3.732, 0.13, 11.345], [8.827, 4.89, 10.099], [3.042, 2.775, 14.856], [1.477, 7.988, 13.205], [4.586, 4.193, 16.964], [4.851, 6.872, 13.923], [9.503, 3.622, 13.972], [9.839, 10.043, 13.333], [6.69, 1.154, 14.733], [3.224, 6.14, 15.05], [3.188, 7.905, 16.418], [7.717, 3.015, 15.127], [6.295, 4.91, 14.048], [9.857, 4.756, 17.015]]}, "notes_on_the_results": {"known_limit": "Where our DFT code holds a lanthanide's 4f shell in the core, it uses pslibrary's PAW files with an added f projector. That projector was set by agreement with VASP, so a repeat in VASP isn't wholly independent. "}, "run_times": ["melt and quench of 2 cells with the learned potential PET-MAD, 64 runs (161 atoms): 2,188 to 4,863 s each on 4 vCPUs (AMD EPYC, Intel Xeon).", "r²SCAN relaxation in our DFT code, 128 runs (161 atoms): 121 to 919 s each on 16 vCPUs (AMD EPYC, Intel Xeon).", "HSE06 single point in our DFT code, 4 runs (161 atoms): 596 to 662 s each on 16 vCPUs (AMD EPYC)."]}